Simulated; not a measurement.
{"material": "amorphous La₄₁Ti₄₀Ta₁₉ oxide", "family": "optical oxide films and glasses", "design": {"base": "La", "second": "Ta", "second_percent": 19, "third": "Ti", "third_percent": 40, "fourth": null, "fourth_percent": 0}, "nominal_atomic_percent": {"La": 14.19, "O": 65.4, "Ta": 6.57, "Ti": 13.84}, "method": "One cell of this glass, which learned potentials quenched from the melt and DFT then relaxed. One cell's values scatter about the glass's. Springs kept the hot anions from pairing. So fast a quench leaves more disorder than a real glass has, and the composition may really crystallise or unmix. VASP then calculated the cells in r²SCAN+rVV10 at one k-point, without spin. A cell counts as relaxed if no force is over 0.15 eV/Å. A learned potential proposes how the ions follow a strain or a field, and directions in which it slides are pinned. That can leave one cell's modulus a fifth too high. The moduli are Voigt's averages, an upper bound. Neighbours are counted within 1.32 times the cation's usual distance to its three nearest anions, and their means are over the cations. The mean bond length averages each kind of bond's median. The formation energy is from the elements' crystals and molecules, whose runs had their own cutoff and k-meshes, with no correction. The electrons' responses are plain r²SCAN's. The spectrum is of independent electrons on a finer mesh, with the empty bands raised by HSE06's shift. Tauc's line is fitted where α is 30,000 to 200,000 per cm, and no gap is given where it ends well below the cells' lowest transitions. The index is at 633 nm, from ε∞ in a finite field, with that spectrum's dispersion.", "check_against_measurements": {"summary": "Against measurements on dense films and bulk glasses of oxides and oxynitrides, this method's mean error, and its root-mean-square error in a change, were: density 1% low and 5% (45 cases); Young's modulus 18% low and 21% (29 cases); index 1% high and 3% (34 cases); dielectric constant κ 3% low and 37% (76 cases); Tauc gap 13% low and 23% (31 cases, and 1 with no value). Over amorphous materials of all sorts, they were 1% high and 2% for 50 bond lengths, and 1% high and 13% for 53 coordination numbers. No formation energy or thermal conductivity was compared.", "properties": {"density": {"bar": "met", "least_change_taken_as_resolved": "12%"}, "Young's modulus": {"bar": "missed, with an error in a change of 21% (23% among films), against a bar of 11% and 64% for predicting no change", "least_change_taken_as_resolved": "26%"}, "refractive index": {"bar": "missed, with an error in a change of 4.1% among films, against a bar of 3.5% and 19% for predicting no change", "least_change_taken_as_resolved": "7%"}, "dielectric constant κ": {"bar": "missed, with an error in a change of 37% (45% among films), against a bar of 15% and 90% for predicting no change", "least_change_taken_as_resolved": "57%"}, "Tauc gap": {"bar": "missed, with an error in a change of 23%, against a bar of 9% and 39% for predicting no change", "least_change_taken_as_resolved": "26%"}, "mean bond length": {"bar": "missed, with an error in a change of 2.7% among films, against a bar of 2% and 22% for predicting no change", "least_change_taken_as_resolved": "4%"}, "mean coordination number": {"bar": "missed, with an error in a change of 13% (15% among films), against a bar of 10% and 69% for predicting no change", "least_change_taken_as_resolved": "17%"}}}, "known_limit": "In the comparison with measurements, five of nine films with much La or Zr had a calculated κ of 1.6 to 1.8 times the measured one, though two of LaLuO₃ had a third too little. So a rise in κ that comes from adding either may not be real.", "atoms_in_the_cell": {"La": 15, "O": 68, "Ta": 7, "Ti": 14}, "density_g_per_cm3": 5.829, "youngs_modulus_gpa": 87.913, "mean_coordination": 6.194, "mean_bond_length_angstrom": 2.22, "formation_energy_ev_per_atom": -3.492, "static_dielectric_constant": 21.971, "refractive_index": 2.127, "tauc_gap_ev": 4.622, "bulk_modulus_gpa": 88.231, "shear_modulus_gpa": 32.952, "electronic_dielectric_constant": 4.349, "hse06_gap_between_levels_at_gamma_ev": 4.744, "failures": [], "structure_from_the_learned_potential": {"cubic_cell_side_angstrom": 11.359, "positions_angstrom": {"La": [[10.16, 3.353, 4.44], [0.808, 9.109, 2.646], [1.91, 8.892, 7.532], [2.543, 4.044, 6.328], [4.815, 10.83, 2.181], [5.264, 7.772, 0.041], [9.882, 3.569, 0.131], [1.695, 4.845, 1.927], [6.875, 7.979, 3.555], [5.464, 4.167, 2.966], [10.428, 11.005, 10.099], [3.71, 0.839, 8.483], [6.909, 1.524, 10.371], [9.853, 9.217, 6.291], [10.422, 5.373, 8.007]], "O": [[6.946, 2.539, 8.018], [1.322, 5.13, 8.417], [3.412, 9.151, 0.702], [10.271, 10.401, 2.021], [5.57, 5.762, 9.896], [10.496, 1.943, 6.693], [6.979, 0.52, 3.647], [5.062, 3.007, 10.496], [1.472, 1.942, 5.28], [3.643, 3.767, 1.158], [4.696, 0.492, 10.998], [6.399, 6.938, 5.867], [3.218, 6.286, 11.312], [9.586, 1.514, 3.171], [0.818, 10.078, 0.182], [3.14, 3.504, 3.832], [1.455, 8.546, 5.14], [3.571, 7.324, 8.601], [0.743, 2.64, 2.724], [8.914, 9.682, 8.261], [6.968, 10.349, 10.193], [5.546, 9.881, 4.398], [8.983, 1.243, 9.032], [7.526, 7.341, 10.564], [10.49, 4.794, 2.446], [10.64, 7.496, 4.096], [8.118, 0.645, 6.318], [5.883, 1.964, 1.697], [8.989, 6.842, 6.748], [9.548, 5.907, 10.265], [3.262, 9.319, 3.56], [8.946, 4.0, 6.445], [9.428, 8.953, 10.687], [11.041, 1.396, 0.36], [5.35, 11.236, 6.499], [0.126, 7.35, 6.981], [4.654, 5.363, 7.254], [1.355, 7.756, 9.865], [1.899, 6.87, 3.173], [10.876, 3.352, 9.296], [3.151, 1.253, 1.831], [6.37, 4.174, 5.55], [7.738, 3.965, 10.56], [8.457, 5.862, 4.182], [8.439, 1.605, 0.731], [10.851, 7.22, 1.317], [3.122, 4.41, 9.701], [0.253, 10.803, 8.034], [7.753, 3.428, 3.03], [2.822, 10.167, 9.335], [4.75, 6.68, 3.689], [3.743, 0.595, 4.264], [5.587, 5.528, 1.116], [8.409, 7.012, 1.745], [4.075, 8.46, 6.179], [0.879, 4.239, 11.262], [2.422, 1.91, 10.426], [11.193, 10.961, 5.386], [2.587, 11.05, 6.613], [4.356, 2.723, 7.076], [1.712, 2.212, 7.958], [2.518, 6.327, 5.69], [0.26, 4.963, 5.511], [6.254, 8.188, 8.4], [7.264, 5.254, 7.973], [1.153, 0.117, 3.02], [6.105, 8.983, 1.735], [8.019, 9.54, 4.985]], "Ta": [[0.588, 0.723, 6.599], [3.251, 7.593, 4.322], [5.12, 7.219, 7.296], [1.412, 3.383, 9.592], [10.933, 0.739, 2.116], [7.863, 5.59, 5.958], [2.326, 1.775, 3.516]], "Ti": [[8.661, 1.943, 7.426], [3.852, 1.952, 0.258], [7.747, 9.015, 9.443], [2.17, 9.28, 10.776], [9.846, 6.449, 2.761], [5.795, 3.786, 7.216], [0.643, 6.8, 5.321], [7.614, 1.788, 2.381], [4.081, 10.569, 5.42], [4.556, 4.698, 11.119], [7.378, 5.53, 9.795], [9.37, 7.353, 0.093], [2.481, 6.269, 9.623], [6.952, 11.007, 5.212]]}}, "structure_relaxed_by_dft": {"cubic_cell_side_angstrom": 11.332, "positions_angstrom": {"La": [[10.113, 3.353, 4.421], [0.828, 9.104, 2.69], [1.918, 8.872, 7.539], [2.507, 4.008, 6.293], [4.831, 10.809, 2.188], [5.215, 7.752, 0.031], [9.853, 3.57, 0.162], [1.706, 4.87, 1.896], [6.88, 7.982, 3.549], [5.478, 4.19, 2.908], [10.363, 11.004, 10.084], [3.731, 0.812, 8.465], [6.899, 1.531, 10.373], [9.828, 9.225, 6.295], [10.338, 5.352, 8.007]], "O": [[6.918, 2.559, 8.004], [1.282, 5.074, 8.384], [3.355, 9.115, 0.766], [10.244, 10.383, 2.018], [5.535, 5.765, 9.812], [10.466, 1.922, 6.646], [6.944, 0.497, 3.617], [5.022, 2.992, 10.39], [1.483, 1.935, 5.253], [3.671, 3.747, 1.126], [4.685, 0.482, 10.9], [6.389, 6.951, 5.919], [3.177, 6.226, 11.288], [9.577, 1.506, 3.174], [0.816, 10.137, 0.196], [3.14, 3.526, 3.794], [1.467, 8.482, 5.147], [3.504, 7.258, 8.6], [0.743, 2.643, 2.693], [8.848, 9.66, 8.249], [7.046, 10.377, 10.263], [5.546, 9.837, 4.394], [8.944, 1.249, 8.999], [7.512, 7.328, 10.575], [10.476, 4.788, 2.43], [10.633, 7.475, 4.112], [8.078, 0.671, 6.287], [5.902, 1.92, 1.614], [9.019, 6.829, 6.654], [9.535, 5.876, 10.269], [3.265, 9.345, 3.651], [8.901, 3.979, 6.434], [9.44, 8.917, 10.637], [11.036, 1.41, 0.328], [5.338, 11.186, 6.483], [0.146, 7.324, 7.032], [4.642, 5.317, 7.236], [1.321, 7.765, 9.894], [1.996, 6.905, 3.06], [10.809, 3.309, 9.276], [3.166, 1.243, 1.808], [6.339, 4.176, 5.512], [7.703, 3.956, 10.576], [8.42, 5.837, 4.154], [8.468, 1.559, 0.733], [10.852, 7.223, 1.33], [3.099, 4.39, 9.645], [0.234, 10.765, 8.012], [7.735, 3.41, 2.98], [2.847, 10.125, 9.333], [4.793, 6.658, 3.689], [3.758, 0.63, 4.261], [5.592, 5.524, 1.052], [8.406, 7.02, 1.754], [4.069, 8.388, 6.214], [0.876, 4.257, 11.209], [2.407, 1.901, 10.398], [11.204, 10.903, 5.35], [2.574, 11.021, 6.587], [4.33, 2.669, 6.992], [1.683, 2.17, 7.928], [2.5, 6.268, 5.624], [0.239, 4.932, 5.514], [6.154, 8.236, 8.496], [7.313, 5.301, 7.986], [1.172, 0.129, 3.004], [6.077, 8.952, 1.714], [8.01, 9.521, 4.983]], "Ta": [[0.606, 0.715, 6.577], [3.274, 7.56, 4.318], [5.102, 7.183, 7.363], [1.378, 3.35, 9.551], [10.925, 0.749, 2.092], [7.82, 5.589, 5.937], [2.333, 1.792, 3.486]], "Ti": [[8.64, 1.965, 7.398], [3.848, 1.933, 0.23], [7.714, 9.011, 9.463], [2.141, 9.285, 10.788], [9.842, 6.447, 2.765], [5.741, 3.74, 7.166], [0.622, 6.772, 5.377], [7.613, 1.754, 2.362], [4.051, 10.549, 5.382], [4.524, 4.675, 11.029], [7.356, 5.527, 9.807], [9.369, 7.338, 0.107], [2.379, 6.239, 9.62], [6.925, 10.974, 5.208]]}}, "run_times": ["melt and quench on the learned potential PET-MAD-S 1.6 (with VASP's single points, to correct its pressure), 6 runs (98 to 104 atoms): 7,317 to 10,290 s each on 4 vCPUs (AMD EPYC, Intel Xeon).", "r²SCAN+rVV10 relaxation in VASP, 6 runs (98 to 104 atoms): 568 to 9,259 s each on 16 vCPUs (AMD EPYC, Intel Xeon).", "r²SCAN response to a field in VASP, 4 runs (98 to 104 atoms): 1,686 to 4,693 s each on 16 vCPUs (AMD EPYC, Intel Xeon).", "r²SCAN+rVV10 force constants in VASP, 4 runs (98 to 104 atoms): 708 to 1,603 s each on 16 vCPUs (AMD EPYC, Intel Xeon).", "r²SCAN+rVV10 elastic constants in VASP, 5 runs (98 to 104 atoms): 1,871 to 4,397 s each on 16 vCPUs (AMD EPYC, Intel Xeon).", "HSE06 levels in VASP, 4 runs (98 to 104 atoms): 436 to 779 s each on 16 vCPUs (AMD EPYC).", "r²SCAN optical spectrum in VASP, 4 runs (98 to 104 atoms): 1,049 to 1,551 s each on 16 vCPUs (AMD EPYC, Intel Xeon).", "r²SCAN+rVV10 elastic constants in VASP, with no result: 2,099 s on 16 vCPUs (AMD EPYC)."]}